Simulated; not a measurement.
{"formula": "K2GaAs2", "space_group": "P2_1/c", "property": "Bader charges", "method": {"name": "r²SCAN+rVV10, with Bader's analysis of the density", "program": "our DFT code", "known_error": "In our tests on over 100 crystals, our DFT code's and VASP's mean charges of an element differed by 0.01 e in the median, and by about 0.3 e at most, in perchlorates, where our DFT code's match a calculation with all the electrons."}, "notes": ["Sites are numbered by element in the order of the structure's list, and are given only where an element's atoms differ by 0.05 e or more.", "A Bader charge is not an oxidation state: in a salt it's usually smaller, and in an alloy it also counts how the atoms share the space.", "Our own script averages the atoms' charges, and gives any maximum of the density on a bond between two like atoms of a non-metal or metalloid to those atoms.", "The remaining notes are on the crystal's structure and ground state.", "The gap in r²SCAN+rVV10 is typically 20 to 30% too narrow, by our tests."], "values": {"mean_charges_e": {"K": 0.78, "Ga": 0.42, "As": -0.99}, "charges_of_unlike_sites_e": {"As1": -1.1, "As2": -1.15, "As3": -0.84, "As4": -0.88}, "mean_basin_volumes_Å3": {"K": 23.3, "Ga": 22.2, "As": 42.0}}, "structure": {"cell": {"a": 8.828, "b": 14.351, "c": 11.021, "beta": 118}, "sites": [["K", "4e", -0.0032, 0.1273, 0.0343], ["K", "4e", 0.2066, 0.1137, 0.5249], ["K", "4e", 0.4161, 0.6331, 0.0893], ["K", "4e", 0.4763, 0.1204, 0.9461], ["Ga", "4e", 0.0013, 0.0581, 0.7409], ["Ga", "4e", 0.1524, 0.716, 0.2514], ["As", "4e", 0.1046, 0.2153, 0.7729], ["As", "4e", 0.2117, 0.5523, 0.2528], ["As", "4e", 0.272, 0.5279, 0.7753], ["As", "4e", 0.3815, 0.6855, 0.7772]], "relaxed_in": "r²SCAN+rVV10", "starting_structure": "a measured one from the Crystallography Open Database"}, "ground_state": {"method": "r²SCAN+rVV10", "program": "our DFT code", "energy_above_hull_meV_per_atom": 0, "magnetic_order": "none"}, "run_times": {"this_property": ["Our DFT code, r²SCAN+rVV10 single point with Bader charges (40 atoms, 40 k-points): 61 s on 16 vCPUs (AMD EPYC)."]}}